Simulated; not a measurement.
{"formula": "Ba3Ir(CN)3", "space_group": "P6_3/m", "property": "orbital make-up of the electronic states", "method": {"name": "r²SCAN, with Löwdin's projections of the states", "program": "our DFT code", "known_error": "In our tests on 61 crystals, our DFT code and VASP agreed within 0.05 eV on a centre and 1 point on a share nine times in ten, but another choice of orbitals often changes a share by 10 to 60% of itself, and typically moves a centre by 0.1 eV, or by 0.3 for an early metal's d and 0.7 for a metal's p."}, "notes": ["Our DFT code projects the states on free atoms' orbitals, made orthogonal by Löwdin's method, and our own script averages over energy, so counts and shares are approximate.", "A shell's centre is the mean energy of the middle 80% of its filled states, over all its element's atoms, and its marks are the means around their 10% and 90% points. Its count includes its share of the bonds, so a formally empty shell has one too.", "What a shell has below the lowest energy that is counted, as in the 2s bands of N, O and F, is left out, so its count can be short.", "Energies are from the valence-band top, and states are counted down to −12 eV, or −17 for Ba 5p. A shell may have gaps between its marks, so its centre is a mean and needn't be a level. Weight in a distant band can pull a mark far out, and the centre too.", "The shares of the highest filled and the lowest empty state are means over any states that are degenerate with them. Those within 0.3 eV can differ, since a flatter band nearby can outweigh that state.", "The rest of the states lies in shells that aren't named, such as most elements' outer s, or in no orbital, as between the atoms. Most metals' empty p shells aren't projected on, so their neighbours' counts and shares take in part of that weight.", "The empty d shell of Ba is projected on for the shares, and not for the counts.", "The d shell of Ba is wide enough to take in part of the neighbours' states, so its weight in the filled states can be too high.", "These states are calculated without spin–orbit coupling, which would split Ba 5p and Ir 5d."], "values": {"filled_shells": {"Ba 5p": {"electrons_per_atom": 5.9, "centre_eV": -13.87, "lower_mark_eV": -14.1, "upper_mark_eV": -13.0}, "Ir 5d": {"electrons_per_atom": 7.8, "centre_eV": -3.64, "lower_mark_eV": -8.5, "upper_mark_eV": -1.8}, "C 2p": {"electrons_per_atom": 2.8, "centre_eV": -5.93, "lower_mark_eV": -9.3, "upper_mark_eV": -2.4}, "N 2p": {"electrons_per_atom": 4.0, "centre_eV": -5.23, "lower_mark_eV": -6.9, "upper_mark_eV": -1.7}}, "shares_within_0.3_eV_of_the_valence_band_top_percent": {"Ba 5d": 33, "N 2p": 25, "C 2p": 20, "the rest": 22}, "shares_within_0.3_eV_of_the_conduction_band_bottom_percent": {"Ba 5d": 46, "C 2p": 23, "N 2p": 17, "Ir 5d": 2, "the rest": 13}, "shares_of_the_highest_filled_state_percent": {"N 2p": 26, "Ba 5d": 25, "C 2p": 20, "the rest": 28}, "shares_of_the_lowest_empty_state_percent": {"Ba 5d": 50, "C 2p": 23, "N 2p": 16, "the rest": 11}}, "structure": {"cell": {"a": 9.267, "c": 5.794}, "sites": [["Ba", "6h", 0.3757, 0.0716, 0.25], ["Ir", "2c", "1/3", "2/3", 0.25], ["C", "6h", 0.1477, 0.6994, 0.25], ["N", "6h", 0.0303, 0.7261, 0.25]], "relaxed_in": "r²SCAN", "starting_structure": "a calculated one from the Materials Project"}, "ground_state": {"method": "r²SCAN", "program": "our DFT code", "energy_above_hull_meV_per_atom": 0, "magnetic_order": "none"}, "notes_on_the_results": {"notes": ["The highest energy at which Ba 5p holds most of the states is −13.58 eV, and the next band begins 3.10 eV above that.", "The remaining notes are on the crystal's structure and ground state.", "At its size, the gap in r²SCAN is typically 20 to 40% too narrow, by our tests, and can be under half the real one."]}, "run_times": {"this_property": ["Our DFT code, r²SCAN single point with density of states, 2 runs (20 atoms, 80 k-points, 490-point k-mesh for the density of states): 15 to 19 s each on 16 vCPUs (AMD EPYC).", "Of these, the runs added for the analysis of the shells used 4.0 vCPU-minutes.", "Of these, the runs added for the analysis of the band edges used 5.1 vCPU-minutes."]}}